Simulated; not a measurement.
{"formula": "Y2Pd9In", "space_group": "P4/mmm", "property": "electric field gradients and quadrupole couplings", "method": {"name": "r²SCAN", "program": "our DFT code", "known_error": "In our tests on 74 crystals, 83 quadrupole couplings of various elements lay typically 10% from the measured ones, and within 25% four times in five, though small ones can be far off."}, "notes": ["The gradients are for atoms at rest. Vzz is the tensor's principal value of largest size. A coupling is the size of eQVzz/h, for the isotope's tabulated quadrupole moment Q (Stone, IAEA, INDC(NDS)-0833, 2021). A site's number counts its element's sites in the structure's order.", "Spin–orbit coupling is left out, which can move the gradients at and beside In. In our tests it moved some heavy elements' by next to nothing, and Bi's in Bi₂Se₃ by over half."], "caution": "Some of these results are doubtful; see the notes after them.", "structure": {"cell": {"a": 4.077, "c": 12.122}, "sites": [["Y", "2g", 0, 0, 0.3292], ["Pd", "1c", 0.5, 0.5, 0], ["Pd", "2e", 0, 0.5, 0.5], ["Pd", "2h", 0.5, 0.5, 0.3313], ["Pd", "4i", 0, 0.5, 0.1603], ["In", "1a", 0, 0, 0]], "relaxed_in": "r²SCAN", "starting_structure": "a calculated one from the Alexandria database"}, "values": {"sites": {"Y": {"Vzz_1e21_V_per_m2": 0.07, "asymmetry": 0.0}, "Pd1": {"Vzz_1e21_V_per_m2": -4.55, "asymmetry": 0.0, "isotope": "105Pd", "quadrupole_coupling_size_MHz": 72.6, "highest_NQR_line_MHz": 21.8}, "Pd2": {"Vzz_1e21_V_per_m2": -10.5, "asymmetry": 0.2, "isotope": "105Pd", "quadrupole_coupling_size_MHz": 167, "highest_NQR_line_MHz": 49.7}, "Pd3": {"Vzz_1e21_V_per_m2": -11.3, "asymmetry": 0.0, "isotope": "105Pd", "quadrupole_coupling_size_MHz": 180, "highest_NQR_line_MHz": 54.0}, "Pd4": {"Vzz_1e21_V_per_m2": -7.27, "asymmetry": 0.06, "isotope": "105Pd", "quadrupole_coupling_size_MHz": 116, "highest_NQR_line_MHz": 34.8}, "In": {"Vzz_1e21_V_per_m2": -1.5, "asymmetry": 0.0, "Vzz_axis": "along c", "isotope": "115In", "quadrupole_coupling_size_MHz": 28.0, "highest_NQR_line_MHz": 4.67}}}, "ground_state": {"method": "r²SCAN", "program": "our DFT code", "energy_above_hull_meV_per_atom": 9, "magnetic_order": "none"}, "notes_on_the_results": {"notes": ["By Löwdin's projections, In's p orbital along the axis of Vzz holds 0.68 electrons, and the two across it 0.63 each on average. These counts move charge from anions to cations, so they compare only between sites with like neighbours, and to about 0.03 electron. In our tests an imbalance of under 0.2 electron followed the gradient poorly.", "The gradient at Pd1, Pd2, Pd3 and Pd4 is what is left of large parts that cancel. In our repeats of gradients over 0.3 × 10²¹ V/m² that passed our other checks, our DFT code's and VASP's sizes differed by over a quarter at 3 of 36 sites of Pd and 12 of 55 of Pt.", "At Y, Pd1, Pd2, Pd3 and Pd4, a coarser mesh of k-points may change the gradient by up to a quarter, or by 0.04 × 10²¹ V/m² where it is small."]}, "run_times": {"this_property": ["Our DFT code, r²SCAN single point with electric field gradients (12 atoms, 968 k-points): 11 s on 16 vCPUs (AMD EPYC).", "Our DFT code, r²SCAN single point with electric field gradients (12 atoms, 432 k-points): 23 s on 4 vCPUs (Intel Xeon).", "Our DFT code, r²SCAN single point (12 atoms, 432 k-points): 59 s on 4 vCPUs (Intel Xeon).", "Together these used 8.4 vCPU-minutes."]}}